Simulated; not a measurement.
{"material": "amorphous Zr₀.₉Al₀.₁O₁.₆₇N₀.₁₉ on Si", "family": "amorphous insulators on silicon, germanium and other cubic channels", "design": {"channel": "Si", "host": "Zr", "guest": "Al", "share": 0.1, "nitrogen": 0.1}, "what": "one periodic stack of amorphous Zr₀.₉Al₀.₁O₁.₆₇N₀.₁₉ and Si(001), with two interfaces", "formula": "Al4Zr36N10O79Si88", "method": "A stack is periodic, with two abrupt interfaces on Si(001), and has no native oxide, interlayer, hydrogen or fixed charge. The insulator has just enough extra anions to take the electrons of the faces' cut bonds. The insulator was melted and quenched between the faces by the learned potential PET-MAD, with every mass set to 25 u, under restraints that keep the channel whole, its back bonds free of anions, the anions apart and the film unpolarised. Then r²SCAN relaxed it for up to about eight steps at one k-point, with the channel's inner planes held, and lined up the two sides by the potentials at their atoms. The insulator's edges are medians over 6 cells of the glass alone, which PET-MAD quenched and r²SCAN relaxed. They are from PBE0 with 1/ε∞ of exact exchange, in one snapshot of PET-MAD's zero-point and 300 K vibrations. The channel's edges are HSE06's at r²SCAN's lattice, with the valence edge raised as spin–orbit coupling raises r²SCAN's. The code is our DFT code, but for the channel's lattice and spin–orbit shift and the glass's ε∞, which are VASP's.", "check_against_measurements": {"summary": "This method failed its check, against internal photoemission from one group on 12 channels and photoemission from seven groups on silicon. Between channels, a change in the insulator's conduction edge over the channel's valence edge was 0.68 eV off (root mean square), where 0.5 was allowed and predicting no change gives 0.70. A change of insulator was 0.69 eV off for electrons, against 0.64, and 0.87 for holes, against 0.92. Without silica, both were about twice as far off as predicting no change. Against internal photoemission, the conduction edges of insulators other than silica lay 0.5 eV too low on silicon, on average, and 0.5 eV too high on germanium. Barriers for holes were 0.7 eV too high on average, and Al₂O₃'s and HfO₂'s on silicon 0.9 to 2.3 eV too high. Nine of the alloy channels weren't compared, SiGe among them. The channel's gap, which the barrier for electrons subtracts, is unchecked, as are the density, the permittivity and the bonds.", "properties": {}}, "caveats": ["The potential feels no long-range field, and it sets where the ions near the interface end up, and so the interface's dipole. Melting eight pairs again in r²SCAN moved their mean barriers by up to 0.7 eV, and the standard errors leave that out.", "A stack has a gap if r²SCAN gives it over 0.3 eV at its one k-point. The others are averaged in, and the mean is unsound if they are the majority.", "By our own rule, a cell is partly crystallised if its cations' strongest Bragg peak is over half a perfect crystal's. Glassy ones have 0.15 to 0.4 of it, and some lie between.", "The hybrid's gaps of these glasses can miss those of real films by about 2 eV either way. Silica's is 9.9 eV against a measured 8.9 (Afanas'ev and Stesmans, 2000)."], "why_null": "On silicon, melts by this potential put the conduction edges of Al₂O₃, AlN and ZrO₂ 0.9 to 1.7 eV below those from internal photoemission, so such melts' barriers are left null where the cations are mostly Al or mostly Zr.", "against_photoemission": "This very pair wasn't compared. In the check's ZrO₂ on Si, the insulator's conduction edge over the channel's valence edge is 0.57 eV below the median of 3 series of measurements (whose values span 1.0 eV), and the barrier for holes is 0.30 eV above the median of 3 series of measurements (whose values span 0.6 eV). Nitrogen moves the valence edge, and this design may miss by another amount.", "this_stack": {"electron_barrier_ev": null, "hole_barrier_ev": null, "r2scan_gap_at_one_k_point_ev": 1.074}, "mean_of_all_stacks": {"electron_barrier_ev": null, "hole_barrier_ev": null, "percent_with_a_gap": 70.0}, "partly_crystallised": false, "strongest_bragg_peak_of_the_cations": 0.281, "mean_atom_of_the_channel_faces": {"bonds_to_insulator_anions": 2.0, "bonds_to_insulator_cations": 0.0, "bonds_along_the_face": 0.0, "share_with_under_four_bonds": 0.0}, "largest_force_left_ev_angstrom": 0.129, "quench_ps": 13.8, "structure_from_learned_potential": {"lattice_angstrom": [[10.88, 0.0, 0.0], [0.0, 10.88, 0.0], [0.0, 0.0, 30.109]], "sites_fractional": [["Si", 0.013, 0.0424, 0.4555], ["Si", 0.2353, 0.2305, 0.4526], ["Si", 0.0269, 0.5299, 0.4582], ["Si", 0.2243, 0.7432, 0.4537], ["Si", 0.5171, 0.0297, 0.4532], ["Si", 0.7192, 0.2435, 0.4638], ["Si", 0.53, 0.5366, 0.4567], ["Si", 0.7442, 0.7352, 0.4481], ["Si", 0.1286, 0.3825, 0.4108], ["Si", 0.3741, 0.1264, 0.4057], ["Si", 0.1177, 0.8874, 0.41], ["Si", 0.3712, 0.6294, 0.4097], ["Si", 0.6236, 0.3826, 0.4121], ["Si", 0.8698, 0.1462, 0.412], ["Si", 0.6254, 0.8807, 0.4091], ["Si", 0.8826, 0.6198, 0.4064], ["Si", 0.0015, 0.2582, 0.364], ["Si", 0.2495, 0.9994, 0.3619], ["Si", 0.0014, 0.7537, 0.3626], ["Si", 0.2539, 0.5001, 0.3629], ["Si", 0.5013, 0.256, 0.3632], ["Si", 0.754, 0.0062, 0.3642], ["Si", 0.4995, 0.7535, 0.3634], ["Si", 0.7515, 0.4972, 0.3628], ["Si", 0.125, 0.125, 0.3162], ["Si", 0.375, 0.375, 0.3162], ["Si", 0.125, 0.625, 0.3162], ["Si", 0.375, 0.875, 0.3162], ["Si", 0.625, 0.125, 0.3162], ["Si", 0.875, 0.375, 0.3162], ["Si", 0.625, 0.625, 0.3162], ["Si", 0.875, 0.875, 0.3162], ["Si", 0.0, 0.0, 0.271], ["Si", 0.25, 0.25, 0.271], ["Si", 0.0, 0.5, 0.271], ["Si", 0.25, 0.75, 0.271], ["Si", 0.5, 0.0, 0.271], ["Si", 0.75, 0.25, 0.271], ["Si", 0.5, 0.5, 0.271], ["Si", 0.75, 0.75, 0.271], ["Si", 0.125, 0.375, 0.2258], ["Si", 0.375, 0.125, 0.2258], ["Si", 0.125, 0.875, 0.2258], ["Si", 0.375, 0.625, 0.2258], ["Si", 0.625, 0.375, 0.2258], ["Si", 0.875, 0.125, 0.2258], ["Si", 0.625, 0.875, 0.2258], ["Si", 0.875, 0.625, 0.2258], ["Si", 0.0, 0.25, 0.1807], ["Si", 0.25, 0.0, 0.1807], ["Si", 0.0, 0.75, 0.1807], ["Si", 0.25, 0.5, 0.1807], ["Si", 0.5, 0.25, 0.1807], ["Si", 0.75, 0.0, 0.1807], ["Si", 0.5, 0.75, 0.1807], ["Si", 0.75, 0.5, 0.1807], ["Si", 0.125, 0.125, 0.1355], ["Si", 0.375, 0.375, 0.1355], ["Si", 0.125, 0.625, 0.1355], ["Si", 0.375, 0.875, 0.1355], ["Si", 0.625, 0.125, 0.1355], ["Si", 0.875, 0.375, 0.1355], ["Si", 0.625, 0.625, 0.1355], ["Si", 0.875, 0.875, 0.1355], ["Si", 0.9967, 0.0027, 0.0881], ["Si", 0.2542, 0.2479, 0.0905], ["Si", 0.9988, 0.4976, 0.0895], ["Si", 0.2493, 0.7511, 0.0895], ["Si", 0.4976, 0.0005, 0.0911], ["Si", 0.7526, 0.2543, 0.0876], ["Si", 0.5018, 0.4959, 0.0891], ["Si", 0.7537, 0.7503, 0.0906], ["Si", 0.1326, 0.3743, 0.0462], ["Si", 0.3768, 0.1233, 0.0436], ["Si", 0.1201, 0.8728, 0.0433], ["Si", 0.377, 0.6238, 0.0457], ["Si", 0.6286, 0.3779, 0.0401], ["Si", 0.8799, 0.1348, 0.04], ["Si", 0.6293, 0.8809, 0.0482], ["Si", 0.8744, 0.6239, 0.0437], ["Si", 0.0354, 0.2417, 0.9956], ["Si", 0.2274, 0.0171, 0.0005], ["Si", 0.0222, 0.7197, 0.9984], ["Si", 0.2375, 0.515, 0.0004], ["Si", 0.5236, 0.2249, 0.9984], ["Si", 0.7316, 0.0198, 0.0006], ["Si", 0.5156, 0.7433, 0.0055], ["Si", 0.7252, 0.5371, 0.9953], ["Zr", 0.3193, 0.5929, 0.5206], ["O", 0.9453, 0.6608, 0.5668], ["Al", 0.1338, 0.7962, 0.7676], ["N", 0.7942, 0.1833, 0.7941], ["O", 0.9624, 0.5752, 0.7389], ["Zr", 0.9717, 0.8102, 0.5276], ["O", 0.8839, 0.8902, 0.5801], ["Zr", 0.4317, 0.693, 0.8508], ["N", 0.8426, 0.1285, 0.7039], ["O", 0.6266, 0.1201, 0.985], ["O", 0.8087, 0.9415, 0.8529], ["Zr", 0.6502, 0.5497, 0.7581], ["N", 0.2969, 0.1402, 0.7823], ["O", 0.8927, 0.6801, 0.8659], ["O", 0.6916, 0.0977, 0.6232], ["Zr", 0.6957, 0.8061, 0.8178], ["O", 0.7899, 0.9484, 0.9581], ["O", 0.2767, 0.9389, 0.6954], ["O", 0.0998, 0.2827, 0.5877], ["O", 0.2617, 0.9678, 0.9501], ["O", 0.2855, 0.8875, 0.7783], ["O", 0.232, 0.6927, 0.7294], ["Zr", 0.5573, 0.4923, 0.5736], ["O", 0.424, 0.6206, 0.5845], ["Zr", 0.6903, 0.5497, 0.8837], ["O", 0.4521, 0.8105, 0.9645], ["O", 0.0939, 0.5184, 0.6318], ["O", 0.4534, 0.0047, 0.5008], ["Zr", 0.6882, 0.0755, 0.7432], ["O", 0.2649, 0.4508, 0.9519], ["Zr", 0.4878, 0.2819, 0.6576], ["Zr", 0.4196, 0.8143, 0.7292], ["Zr", 0.1546, 0.2796, 0.815], ["O", 0.3248, 0.6178, 0.8101], ["O", 0.9531, 0.0114, 0.5044], ["O", 0.4435, 0.0956, 0.6431], ["Zr", 0.8991, 0.2811, 0.7396], ["O", 0.5712, 0.3906, 0.7884], ["O", 0.6259, 0.1272, 0.4644], ["Zr", 0.7935, 0.7503, 0.6096], ["O", 0.4229, 0.3865, 0.7137], ["O", 0.0296, 0.3112, 0.9478], ["O", 0.2965, 0.3813, 0.7901], ["O", 0.7056, 0.6204, 0.6975], ["Zr", 0.7884, 0.4735, 0.6607], ["Zr", 0.8388, 0.7576, 0.7174], ["O", 0.4648, 0.2566, 0.8476], ["N", 0.4851, 0.5004, 0.5095], ["O", 0.8249, 0.7853, 0.4896], ["O", 0.127, 0.9127, 0.5434], ["O", 0.481, 0.5488, 0.893], ["O", 0.4455, 0.8863, 0.8742], ["O", 0.4802, 0.6328, 0.7403], ["O", 0.309, 0.3193, 0.6349], ["N", 0.7846, 0.6797, 0.779], ["Zr", 0.8704, 0.0364, 0.6449], ["O", 0.1302, 0.1307, 0.474], ["O", 0.7589, 0.4096, 0.7291], ["O", 0.9511, 0.3605, 0.68], ["N", 0.1172, 0.6484, 0.4801], ["Zr", 0.0772, 0.6165, 0.6906], ["O", 0.1238, 0.1195, 0.9791], ["O", 0.1795, 0.4617, 0.7088], ["Al", 0.3579, 0.8614, 0.9228], ["O", 0.6172, 0.6412, 0.9902], ["Zr", 0.9341, 0.5681, 0.8074], ["Zr", 0.0211, 0.4825, 0.5655], ["O", 0.7798, 0.4592, 0.8322], ["O", 0.9705, 0.4573, 0.5012], ["O", 0.9783, 0.7486, 0.9475], ["Zr", 0.2626, 0.0416, 0.6404], ["O", 0.0817, 0.5301, 0.8893], ["O", 0.0658, 0.0228, 0.6258], ["O", 0.6817, 0.7536, 0.8892], ["O", 0.2505, 0.1056, 0.5706], ["N", 0.6485, 0.3667, 0.6344], ["N", 0.7714, 0.8811, 0.6652], ["O", 0.0261, 0.7948, 0.7185], ["O", 0.0819, 0.7025, 0.8132], ["O", 0.9028, 0.659, 0.6574], ["O", 0.7694, 0.5221, 0.9444], ["O", 0.5563, 0.1964, 0.7148], ["O", 0.132, 0.6194, 0.9901], ["Zr", 0.1327, 0.3431, 0.6557], ["O", 0.4577, 0.2747, 0.9538], ["Zr", 0.3136, 0.9357, 0.5346], ["O", 0.224, 0.311, 0.881], ["O", 0.479, 0.3227, 0.5797], ["Zr", 0.4407, 0.2607, 0.767], ["Zr", 0.7482, 0.2584, 0.5837], ["O", 0.7825, 0.9211, 0.7674], ["Zr", 0.2915, 0.3073, 0.5625], ["N", 0.2118, 0.4749, 0.5517], ["Al", 0.1364, 0.4037, 0.9181], ["Zr", 0.4015, 0.0005, 0.8198], ["Zr", 0.056, 0.0879, 0.5622], ["Zr", 0.3221, 0.5267, 0.7485], ["O", 0.4634, 0.786, 0.6653], ["O", 0.733, 0.2804, 0.517], ["O", 0.0338, 0.9109, 0.891], ["O", 0.0281, 0.1512, 0.8541], ["Zr", 0.6585, 0.2866, 0.8316], ["O", 0.2699, 0.7428, 0.8969], ["O", 0.555, 0.947, 0.7169], ["O", 0.6394, 0.6387, 0.4662], ["O", 0.0216, 0.3988, 0.8], ["O", 0.1828, 0.1641, 0.6857], ["O", 0.0594, 0.9455, 0.7817], ["Zr", 0.1267, 0.0636, 0.9015], ["Al", 0.4569, 0.7625, 0.6084], ["Zr", 0.1815, 0.0516, 0.7428], ["O", 0.3535, 0.8852, 0.5971], ["O", 0.5155, 0.8423, 0.7961], ["Zr", 0.8398, 0.8374, 0.9084], ["O", 0.6984, 0.5896, 0.601], ["N", 0.3145, 0.7779, 0.4998], ["Zr", 0.0896, 0.7071, 0.8826], ["O", 0.6306, 0.3665, 0.8913], ["O", 0.3053, 0.2717, 0.4971], ["O", 0.894, 0.1494, 0.5876], ["O", 0.5976, 0.6308, 0.8245], ["O", 0.2668, 0.0425, 0.8656], ["Zr", 0.5866, 0.955, 0.6487], ["O", 0.5548, 0.1079, 0.7971], ["Zr", 0.4279, 0.3659, 0.8984], ["O", 0.6058, 0.8263, 0.5985], ["O", 0.8651, 0.4012, 0.5959], ["O", 0.0479, 0.1789, 0.7665], ["Zr", 0.9218, 0.0451, 0.811]]}, "structure_after_r2scan": {"lattice_angstrom": [[10.88, 0.0, 0.0], [0.0, 10.88, 0.0], [0.0, 0.0, 30.109]], "sites_fractional": [["Si", 0.0173, 0.0297, 0.451], ["Si", 0.2347, 0.2258, 0.4518], ["Si", 0.0168, 0.5281, 0.456], ["Si", 0.2206, 0.7346, 0.4525], ["Si", 0.5152, 0.0275, 0.4506], ["Si", 0.722, 0.236, 0.462], ["Si", 0.5311, 0.5269, 0.4555], ["Si", 0.7383, 0.7333, 0.4457], ["Si", 0.1277, 0.3819, 0.4117], ["Si", 0.3738, 0.1271, 0.4044], ["Si", 0.1238, 0.8813, 0.407], ["Si", 0.3669, 0.6201, 0.41], ["Si", 0.6262, 0.3771, 0.4112], ["Si", 0.8709, 0.1393, 0.4112], ["Si", 0.6229, 0.8801, 0.4078], ["Si", 0.8773, 0.6183, 0.4045], ["Si", 0.0008, 0.2569, 0.3639], ["Si", 0.2506, 0.9999, 0.3604], ["Si", 0.0005, 0.7507, 0.3615], ["Si", 0.251, 0.4962, 0.362], ["Si", 0.5019, 0.2548, 0.3622], ["Si", 0.7522, 0.0044, 0.3632], ["Si", 0.4966, 0.7502, 0.3636], ["Si", 0.7491, 0.4957, 0.3614], ["Si", 0.125, 0.125, 0.3162], ["Si", 0.375, 0.375, 0.3162], ["Si", 0.125, 0.625, 0.3162], ["Si", 0.375, 0.875, 0.3162], ["Si", 0.625, 0.125, 0.3162], ["Si", 0.875, 0.375, 0.3162], ["Si", 0.625, 0.625, 0.3162], ["Si", 0.875, 0.875, 0.3162], ["Si", 0.0, 0.0, 0.271], ["Si", 0.25, 0.25, 0.271], ["Si", 0.0, 0.5, 0.271], ["Si", 0.25, 0.75, 0.271], ["Si", 0.5, 0.0, 0.271], ["Si", 0.75, 0.25, 0.271], ["Si", 0.5, 0.5, 0.271], ["Si", 0.75, 0.75, 0.271], ["Si", 0.125, 0.375, 0.2258], ["Si", 0.375, 0.125, 0.2258], ["Si", 0.125, 0.875, 0.2258], ["Si", 0.375, 0.625, 0.2258], ["Si", 0.625, 0.375, 0.2258], ["Si", 0.875, 0.125, 0.2258], ["Si", 0.625, 0.875, 0.2258], ["Si", 0.875, 0.625, 0.2258], ["Si", 0.0, 0.25, 0.1807], ["Si", 0.25, 0.0, 0.1807], ["Si", 0.0, 0.75, 0.1807], ["Si", 0.25, 0.5, 0.1807], ["Si", 0.5, 0.25, 0.1807], ["Si", 0.75, 0.0, 0.1807], ["Si", 0.5, 0.75, 0.1807], ["Si", 0.75, 0.5, 0.1807], ["Si", 0.125, 0.125, 0.1355], ["Si", 0.375, 0.375, 0.1355], ["Si", 0.125, 0.625, 0.1355], ["Si", 0.375, 0.875, 0.1355], ["Si", 0.625, 0.125, 0.1355], ["Si", 0.875, 0.375, 0.1355], ["Si", 0.625, 0.625, 0.1355], ["Si", 0.875, 0.875, 0.1355], ["Si", 0.9969, 0.0015, 0.0881], ["Si", 0.2547, 0.2469, 0.0904], ["Si", 0.9992, 0.4965, 0.0896], ["Si", 0.2497, 0.749, 0.0893], ["Si", 0.498, 0.9991, 0.0908], ["Si", 0.752, 0.2536, 0.0876], ["Si", 0.5018, 0.4952, 0.0889], ["Si", 0.7532, 0.7499, 0.0902], ["Si", 0.1315, 0.3717, 0.0459], ["Si", 0.375, 0.1206, 0.043], ["Si", 0.118, 0.8688, 0.043], ["Si", 0.3757, 0.621, 0.0448], ["Si", 0.6261, 0.3751, 0.0394], ["Si", 0.8778, 0.1317, 0.0398], ["Si", 0.6264, 0.8775, 0.0471], ["Si", 0.8726, 0.6203, 0.0434], ["Si", 0.0333, 0.2377, 0.996], ["Si", 0.2249, 0.0128, 0.0006], ["Si", 0.0202, 0.7145, 0.9981], ["Si", 0.235, 0.5119, 0.9995], ["Si", 0.5215, 0.2208, 0.9977], ["Si", 0.7285, 0.0176, 0.0004], ["Si", 0.5142, 0.7388, 0.004], ["Si", 0.7238, 0.5335, 0.995], ["Zr", 0.3412, 0.5903, 0.5231], ["O", 0.942, 0.654, 0.5654], ["Al", 0.1294, 0.7908, 0.7687], ["N", 0.7847, 0.1813, 0.7951], ["O", 0.9616, 0.5778, 0.7381], ["Zr", 0.9758, 0.7805, 0.5185], ["O", 0.9004, 0.8892, 0.5773], ["Zr", 0.4267, 0.686, 0.8508], ["N", 0.834, 0.1271, 0.7068], ["O", 0.6249, 0.1173, 0.9831], ["O", 0.8025, 0.9353, 0.8531], ["Zr", 0.646, 0.5472, 0.7573], ["N", 0.2848, 0.1367, 0.7832], ["O", 0.8822, 0.6677, 0.8663], ["O", 0.7049, 0.0905, 0.6226], ["Zr", 0.6896, 0.8037, 0.8173], ["O", 0.7862, 0.947, 0.9573], ["O", 0.285, 0.9571, 0.6958], ["O", 0.0994, 0.3059, 0.5901], ["O", 0.2581, 0.9613, 0.9501], ["O", 0.2779, 0.8832, 0.7772], ["O", 0.2308, 0.6916, 0.7287], ["Zr", 0.5686, 0.4835, 0.5745], ["O", 0.4371, 0.6179, 0.5835], ["Zr", 0.6915, 0.5493, 0.8839], ["O", 0.4504, 0.8021, 0.9621], ["O", 0.0968, 0.5213, 0.6309], ["O", 0.4494, 0.9969, 0.4974], ["Zr", 0.6803, 0.0732, 0.745], ["O", 0.2625, 0.4464, 0.9507], ["Zr", 0.4837, 0.2725, 0.6567], ["Zr", 0.4179, 0.8153, 0.7271], ["Zr", 0.1478, 0.2743, 0.815], ["O", 0.3213, 0.6118, 0.809], ["O", 0.9598, 0.984, 0.4985], ["O", 0.4535, 0.0878, 0.639], ["Zr", 0.8914, 0.2807, 0.7419], ["O", 0.5644, 0.3871, 0.7845], ["O", 0.6233, 0.1244, 0.4634], ["Zr", 0.8037, 0.7524, 0.6076], ["O", 0.4129, 0.3784, 0.71], ["O", 0.0263, 0.3065, 0.9479], ["O", 0.2846, 0.3766, 0.7868], ["O", 0.7058, 0.6179, 0.6975], ["Zr", 0.7837, 0.4703, 0.6587], ["Zr", 0.8393, 0.7528, 0.7174], ["O", 0.457, 0.2671, 0.8452], ["N", 0.5004, 0.4889, 0.5097], ["O", 0.8114, 0.7744, 0.4901], ["O", 0.1293, 0.8753, 0.5407], ["O", 0.4762, 0.5484, 0.8935], ["O", 0.4357, 0.8771, 0.8728], ["O", 0.4775, 0.6294, 0.7377], ["O", 0.2909, 0.2559, 0.6371], ["N", 0.7814, 0.6773, 0.7789], ["Zr", 0.8773, 0.0352, 0.6497], ["O", 0.1305, 0.1215, 0.4683], ["O", 0.7528, 0.4064, 0.7272], ["O", 0.9456, 0.3568, 0.6799], ["N", 0.0901, 0.6618, 0.4748], ["Zr", 0.0774, 0.6199, 0.6892], ["O", 0.1204, 0.1144, 0.9789], ["O", 0.1773, 0.4633, 0.707], ["Al", 0.3512, 0.8536, 0.9224], ["O", 0.6175, 0.639, 0.9877], ["Zr", 0.9288, 0.5641, 0.8065], ["Zr", 0.0261, 0.4789, 0.5647], ["O", 0.7705, 0.4559, 0.8299], ["O", 0.9669, 0.4575, 0.5004], ["O", 0.9717, 0.7415, 0.9471], ["Zr", 0.2546, 0.0629, 0.6412], ["O", 0.0758, 0.5208, 0.8875], ["O", 0.0707, 0.9975, 0.6291], ["O", 0.6746, 0.7501, 0.8889], ["O", 0.2276, 0.0893, 0.5682], ["N", 0.6495, 0.3534, 0.6294], ["N", 0.7803, 0.8776, 0.6644], ["O", 0.0266, 0.7969, 0.7184], ["O", 0.0752, 0.696, 0.8137], ["O", 0.9038, 0.6573, 0.6569], ["O", 0.7698, 0.5165, 0.944], ["O", 0.5499, 0.1904, 0.7146], ["O", 0.1312, 0.6167, 0.9868], ["Zr", 0.1223, 0.3418, 0.6575], ["O", 0.4551, 0.2674, 0.9525], ["Zr", 0.3123, 0.9259, 0.5322], ["O", 0.2195, 0.3077, 0.8798], ["O", 0.4431, 0.3521, 0.5886], ["Zr", 0.4309, 0.2567, 0.7665], ["Zr", 0.7655, 0.2489, 0.5824], ["O", 0.7768, 0.9185, 0.7678], ["Zr", 0.2757, 0.3027, 0.5619], ["N", 0.2137, 0.475, 0.5447], ["Al", 0.1323, 0.3973, 0.9177], ["Zr", 0.3913, 0.9939, 0.8193], ["Zr", 0.0417, 0.0308, 0.5631], ["Zr", 0.3196, 0.5245, 0.7473], ["O", 0.4623, 0.7857, 0.6637], ["O", 0.7399, 0.2703, 0.5157], ["O", 0.0261, 0.9023, 0.8901], ["O", 0.0222, 0.1458, 0.8561], ["Zr", 0.6502, 0.2897, 0.8314], ["O", 0.2611, 0.7354, 0.8967], ["O", 0.5586, 0.9411, 0.715], ["O", 0.6313, 0.6375, 0.4611], ["O", 0.0091, 0.3917, 0.7969], ["O", 0.1423, 0.1579, 0.6883], ["O", 0.0523, 0.9386, 0.784], ["Zr", 0.1204, 0.0538, 0.9024], ["Al", 0.467, 0.7601, 0.6072], ["Zr", 0.1694, 0.045, 0.7434], ["O", 0.3655, 0.8755, 0.5908], ["O", 0.5103, 0.8411, 0.794], ["Zr", 0.8325, 0.8331, 0.9089], ["O", 0.7021, 0.5871, 0.6041], ["N", 0.3167, 0.7652, 0.4966], ["Zr", 0.0826, 0.6986, 0.8838], ["O", 0.6244, 0.3685, 0.8911], ["O", 0.3024, 0.2593, 0.498], ["O", 0.9116, 0.1435, 0.5901], ["O", 0.5925, 0.628, 0.8236], ["O", 0.2592, 0.0343, 0.8657], ["Zr", 0.5928, 0.9533, 0.6473], ["O", 0.5405, 0.1052, 0.7966], ["Zr", 0.4227, 0.3667, 0.8991], ["O", 0.6163, 0.8235, 0.598], ["O", 0.8666, 0.3991, 0.5949], ["O", 0.0362, 0.1705, 0.7696], ["Zr", 0.9162, 0.0426, 0.8122]]}, "definitions": "The barrier for holes is the channel's valence edge less the insulator's, and that for electrons is the insulator's conduction edge less the channel's. By our own rule, the glass's valence edge passes over one filled level for every 20 anions, which in oxides usually puts it 0.2 to 0.7 eV under the highest, and with nitrogen can put it further. Its conduction edge passes over up to as many empty levels that are spread over fewer than ten atoms.", "run_times": ["r²SCAN and HSE06 on the channel's crystal in our DFT code (8 atoms): 26 s on 16 vCPUs (Intel Xeon).", "melt, quench and vibrations of the glass with PET-MAD, 6 runs (103 atoms): 1,138 to 2,050 s each on 4 vCPUs (AMD EPYC, Intel Xeon).", "r²SCAN relaxation of the glass in our DFT code, 6 runs (103 atoms): 181 to 484 s each on 16 vCPUs (AMD EPYC, Intel Xeon).", "levels of the glass in our DFT code, once with HSE06 and twice with dielectric-dependent PBE0, 6 runs (103 atoms): 314 to 489 s each on 16 vCPUs (Intel Xeon).", "melt and quench of the insulator on the channel with PET-MAD, 10 runs (217 atoms): 879 to 1,432 s each on 16 vCPUs (AMD EPYC).", "r²SCAN relaxation of the stack in our DFT code, 10 runs (217 atoms): 116 to 208 s each on 16 vCPUs (AMD EPYC, Intel Xeon)."]}